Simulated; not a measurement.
{"formula": "RbCdAuSe2", "space_group": "Cmme", "property": "Mössbauer parameters", "of": {"nucleus": "197Au"}, "method": {"name": "r²SCAN+rVV10", "program": "dft", "known_error": "Those of linear gold(I) were 11 to 38% too small, and those of square-planar gold(III) up to 1.9 mm/s off, most of all where the measured one is near zero."}, "notes": ["Spin–orbit coupling is left out, which can move the gradients at and beside Au. In our tests it moved some heavy elements' by next to nothing, and Bi's in Bi₂Se₃ by over half.", "The remaining notes are on the crystal's structure and ground state.", "The gap in r²SCAN+rVV10 is typically 20 to 30% too narrow, by our tests."], "values": {"sites": {"Au": {"isomer_shift_mm_per_s": null, "quadrupole_splitting_mm_per_s": -5.21, "Vzz_1e21_V_per_m2": -47.6, "asymmetry": 0.45, "Vzz_axis": "towards a neighbouring Se"}}}, "structure": {"cell": {"a": 6.567, "b": 14.188, "c": 6.124}, "sites": [["Rb", "4g", 0, 0.25, 0.2732], ["Cd", "4a", 0.25, 0, 0], ["Au", "4d", 0, 0, 0.5], ["Se", "8m", 0, 0.1196, 0.7842]], "relaxed_in": "r²SCAN+rVV10", "starting_structure": "a calculated one, made by putting other elements into a structure from the Materials Project or the Crystallography Open Database and relaxing it with the learned potential PET-OMat"}, "ground_state": {"method": "r²SCAN+rVV10", "program": "dft", "energy_above_hull_meV_per_atom": 0, "magnetic_order": "none"}, "notes_on_the_results": {"notes": ["The parameters are for atoms at rest. Velocities are for the γ ray of 77.3 keV. The splitting has the sign of eQVzz, for the ground level's tabulated quadrupole moment Q of +547 mb (Stone, IAEA, INDC(NDS)-0833, 2021).", "At Au the isomer shift comes out as +2.23 mm/s.", "By Löwdin's projections in the DFT code, Au's d orbitals hold 9.74 electrons, and dxy + dx²−y² − (dxz + dyz)/2 − dz² is +0.20, with z along the axis of Vzz. These counts move charge from anions to cations, so they compare only between sites with like neighbours, and to about 0.03 electron. A positive imbalance makes Vzz more positive, but uneven p orbitals, which aren't counted, often outweigh it.", "The isomer shift is against a source in Pt, from the density at the nucleus by a straight line that is fitted to the measured shifts of 12 sites. It misses those by nearly a fifth of their range, so the shift isn't given as a value."]}, "run_times": {"this_property": ["r²SCAN+rVV10 single point with electric field gradients (10 atoms, 144 k-points): 14 s on 4 vCPUs (Intel Xeon).", "r²SCAN+rVV10 single point (10 atoms, 144 k-points): 60 s on 4 vCPUs (Intel Xeon).", "Together these used 4.9 vCPU-minutes."]}}